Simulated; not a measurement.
{"formula": "PtTe", "space_group": "R-3m", "property": "sound speeds, the Debye temperature, and rough estimates of the thermal conductivity", "method": {"name": "Christoffel's equation for sound, starting from the crystal as relaxed in r²SCAN", "program": "VASP 6.6.1", "run_in": "r²SCAN", "by_quantity": ["Debye temperature, longitudinal speed of sound, transverse speed of sound: r²SCAN, from the elastic constants"], "in_general": "The elastic constants, from strained cells in the ground state's own method, give the speeds and the Debye temperature. Cahill's model gives the conductivity of a glass, and Slack's formula a rough one for the crystal, with no scattering calculated and the anharmonicity guessed from Poisson's ratio. In our test on 51 measured crystals, with r²SCAN's elastic constants, Slack's was typically off by a factor of 2.6, either way. The ground state's own program gives the stresses. Our own scripts fit the elastic constants to them, and apply the published formulas.", "caveats": ["r²SCAN has no long-range dispersion forces, so any speed that rests on contacts between neutral layers, chains or molecules is unsure."]}, "notes": ["r²SCAN has no long-range dispersion forces, so any speed that rests on contacts between neutral layers, chains or molecules is unsure."], "caution": "Some of these results are doubtful; see the notes after them.", "values": {"longitudinal_sound_speed_of_a_polycrystal_in_km/s": 2.77, "shear_sound_speed_of_a_polycrystal_in_km/s": 1.47, "Debye_mean_of_the_sound_speeds_in_km/s": 1.58, "highest_sound_speed_in_any_direction_in_km/s": 3.48, "lowest_sound_speed_in_any_direction_in_km/s": 1.14, "acoustic_impedance_of_a_polycrystal_in_MRayl": 31.3, "Debye_temperature_from_the_elastic_constants_in_K": 164, "least_lattice_thermal_conductivity_at_300_K_by_Cahill's_model_in_W/(m_K)": 0.38, "lattice_thermal_conductivity_at_300_K_by_Slack's_formula_in_W/(m_K)": null}, "structure": {"cell": {"a": 3.974, "c": 20.748}, "sites": [["Pt", "6c", 0, 0, 0.1307], ["Te", "6c", 0, 0, 0.4047]], "relaxed_in": "r²SCAN", "starting_structure": "a measured one from the Crystallography Open Database"}, "notes_on_the_results": {"notes": ["Sound, from the elastic constants by VASP's r²SCAN: in a polycrystal 2.77 km/s lengthwise and 1.47 in shear, from a bulk modulus of 54.2 GPa, a shear modulus of 24.4 GPa and a density of 11.33 g/cm³. Its acoustic impedance is 31.3 MRayl.", "The three waves' speeds in km/s are 3.43, 1.88 and 1.14 along a; 2.06, 1.34 and 1.34 along c. Over all directions they range from 1.14 to 3.48.", "Debye temperature: 164 K, from a mean speed of 1.58 km/s, which is over the single crystal's directions and weights the slowest waves most.", "Cahill's model gives 0.38 W/(m K) at 300 K for the conductivity that its lattice would have as a glass, which is roughly the least that it could have.", "In r²SCAN it is a metal, whose electrons carry and scatter heat, so Slack's estimate is left out.", "A strain moves atoms by up to 0.06 Å, so a constant may depend on the strain's size."]}, "run_times": {"this_calculation": ["The learned potential PET-OMat, finite-difference Hessian to precondition DFT's relaxation, 5 runs (4 atoms): 8 to 9 s each on 4 vCPUs (AMD EPYC), summing to 43 s.", "VASP, r²SCAN relaxation in a fixed cell for the elastic constants, 5 runs (4 atoms, 19×19×19 k-mesh): from 5.2 min (2 steps) to 37 min (4 steps) on 32 vCPUs (AMD EPYC), summing to 2.4 h.", "VASP, r²SCAN single point for the elastic constants (4 atoms, 19×19×19 k-mesh): 4.5 min on 16 vCPUs (Intel Xeon).", "Together these used 78 vCPU-hours."]}}